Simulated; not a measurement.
{"formula": "MgZn3O4", "space_group": "Pmn2_1", "property": "point defect", "of": {"defect": "F on O's site", "site": ["O", "2a", 0, 0.8339, 0.1175]}, "method": {"name": "r²SCAN supercell at one k-point, searched from several starting structures in PBEsol, corrected for its size, and set against HSE06's band edges", "program": "VASP 6.6.1, with our DFT code for the band edges and the permittivity, and pydefect 0.10.1 for the correction", "known_error": "Twenty donors' levels were 0.15 eV from measured ones on average, but the seven deeper than 0.1 eV were 0.4 off and the worst 1.4; formation energies were 0.5 eV off for Schottky and Frenkel pairs, nearly all in halides, and a like calculation of neutral oxygen vacancies was 0.8 eV off."}, "notes": ["The remaining notes are on the crystal's structure and ground state.", "The gap of an oxide of Zn, Cd, In or tetravalent Sn in r²SCAN is often half the real one."], "caution": "Some of these results are doubtful; see the notes after them.", "values": {"host_band_gap_eV": 3.2, "stable_charges": [1, 0], "transition_levels": [{"charges": "+1/0", "above_valence_band_eV": 3.15, "below_conduction_band_eV": 0.06, "kind": "shallow donor"}], "formation_energy_with_fermi_level_at_valence_band_top_eV": {"+1": -1.9, "0": 1.25}, "formation_energy_with_fermi_level_in_mid_gap_eV": -0.3, "growth_for_these_energies": {"favours_the_defect": "most", "chemical_potentials_from_elements_at_0_K_eV": {"F": -4.42, "O": -3.27}, "in_equilibrium_with": ["the phases into which the crystal would decompose, in its place", "elemental Zn", "solid ZnO from the Materials Project", "solid MgF₂ from the Materials Project"]}}, "structure": {"cell": {"a": 6.486, "b": 5.617, "c": 5.187}, "sites": [["Mg", "2a", 0, 0.1659, 0], ["Zn", "2a", 0, 0.8307, 0.4997], ["Zn", "4b", 0.2499, 0.3342, 0.5], ["O", "2a", 0, 0.1657, 0.6195], ["O", "2a", 0, 0.8339, 0.1175], ["O", "4b", 0.2487, 0.3326, 0.1178]], "relaxed_in": "r²SCAN", "starting_structure": "a calculated one from the Alexandria database"}, "ground_state": {"method": "r²SCAN", "program": "our DFT code", "energy_above_hull_meV_per_atom": 24, "magnetic_order": "none"}, "notes_on_the_results": {"notes": ["Charges from +1 to −1 were calculated, in a supercell of 64 atoms whose images lie 10.0 Å apart. There, at one mean-value k-point, away from Γ, VASP relaxed eleven defect structures with PBEsol, and then, with r²SCAN, the best at each charge that the defect held. A relaxation stops, often at its first step in the second functional, once it is predicted to gain under 4 meV more in the first or 8 meV in the second, and that gain is counted. One that runs out of steps may have up to 50 meV left. The size correction (after Kumagai and Oba) uses a static permittivity of 7.6 to 8.5 by axis. Of three sites it is on the one that is lowest at a charge of +1, by 0.00 and 0.04 eV in PBEsol. Its other charges were started only there, and on another site its levels may differ.", "Aligned by the mean electrostatic potential, HSE06's valence-band top lies 0.92 eV below r²SCAN's, and its conduction-band bottom 0.34 eV above r²SCAN's, whose gap is 1.95 eV with the supercell's settings. Unless it is said below, a deep level stays put while those edges move, so its depth changes by that edge's shift.", "The level (+1/0) is shallow: no deeper state of its electron was found by a search that began in PBEsol, and a hydrogen-like model with a calculated band mass of 0.27 free-electron masses binds it by roughly 0.058 eV.", "At a charge of +1, it has 1 Mg at 1.98 Å and 3 Zn at 2.19 to 2.26 Å, where O had 1 Mg at 1.96 Å and 3 Zn at 1.98 Å.", "These energies put the crystal 24 meV per atom above its competing phases of other formulas, which is within the functional's error, so it is taken as level with them, which narrows the chemical potentials' range or fixes them.", "At a charge of −1 the extra electrons spread widely from each of the search's usual starting structures that settled in PBEsol, whose conduction band lies too low. So four distorted starting structures were relaxed again at a k-point where that band lies 1.08 eV higher. The lowest structure that kept those electrons localised was relaxed in r²SCAN at the usual k-point, and kept them there too.", "With the Fermi level at the valence-band top, the formation energy is 5.92 eV at a charge of −1. By these runs that charge is never stable, and in a larger cell the defect may not keep it.", "F₂ and O₂ are taken as no richer than at 1000 K and 1 bar, and all else is at 0 K. With the Fermi level less than 1.90 eV above the valence-band top its energy is below zero, so it would form until it had pushed the Fermi level back.", "Only the nearest neighbours are listed, so longer bonds may be left out. HSE06 often makes so wide a gap too narrow, by a few tenths of an eV or, in the widest, by over 2 eV, so levels may lie further from one edge or both than is given, and one just inside the true gap may be missed. The edges' error also passes into the formation energies of charged states, and of those with a shallow or localised carrier."]}, "run_times": {"this_property": ["Our DFT code, r²SCAN single point (16 atoms, 48 k-points): 11 s on 4 vCPUs (AMD EPYC).", "Our DFT code, HSE06 single point with band energies (16 atoms, 54 k-points, bands at 1 k-point): 48 s on 16 vCPUs (AMD EPYC).", "Our DFT code, r²SCAN single point with band energies (16 atoms, 108 k-points, bands at 4 k-points): 14 s on 4 vCPUs (AMD EPYC).", "Our DFT code, r²SCAN DFPT Γ-point phonons, permittivity and Born charges with their ground state (16 atoms, 96 k-points, further k-points of its own for the field's response): 77 s on 16 vCPUs (AMD EPYC).", "pydefect, finite-size charge corrections, 11 runs: 2 to 3 s each on 4 vCPUs, summing to 24 s.", "Its runs, timed or not, include those on the perfect crystal, and any on an element, but not those behind its hull of competing phases."]}}